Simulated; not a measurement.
{"formula": "Ba(BF4)(PF6)", "space_group": "P-62m", "property": "second-order optical susceptibility", "method": {"name": "r²SCAN perturbation theory to third order, for the electrons at low frequency with the ions held", "program": "The DFT code, with our own scripts for the figures over directions", "known_error": "In our tests on 17 crystals with gaps over 1.5 eV in r²SCAN, a main entry was typically 15% from the one measured with infrared light and at worst 3 times it, in NaNO₂, and small entries were far rougher."}, "notes": ["The response has local fields but no excitons, and keeps r²SCAN's own gap, which is about 8.6 eV on its k-mesh, though a mesh can miss the band edges.", "d is half of χ⁽²⁾, in Voigt's notation with x along a and z along c. Symmetry, and Kleinman's at low frequency, gives the entries that aren't listed, and all change sign in the inverted crystal.", "A powder's d is Kurtz and Perry's root mean square over orientations, which ignores phase matching. The largest d is a size, without its sign.", "Miller's ratio is the powder's d over the cube of the mean linear susceptibility.", "The remaining notes are on the crystal's structure and ground state.", "The gap of a halide in r²SCAN is typically 25 to 35% too narrow, by our tests."], "caution": "Some of these results are doubtful; see the notes after them.", "structure": {"cell": {"a": 10.407, "c": 6.171}, "sites": [["Ba", "1a", 0, 0, 0], ["Ba", "2d", "1/3", "2/3", 0.5], ["B", "3g", 0.2486, 0, 0.5], ["P", "3f", 0.5623, 0, 0], ["F", "3f", 0.4098, 0, 0], ["F", "3f", 0.7174, 0, 0], ["F", "6i", 0.1717, 0, 0.3148], ["F", "6k", 0.1264, 0.39, 0.5], ["F", "12l", 0.1276, 0.6276, 0.1861]], "relaxed_in": "r²SCAN", "starting_structure": "a calculated one from the Materials Project"}, "values": {"powder_d_pm_per_V": 0.03, "largest_d_with_pump_and_harmonic_polarised_alike_pm_per_V": 0.04, "light_polarised_for_that_d": "along a", "d_pm_per_V": {"d11": 0.04}, "refractive_indices_for_light_polarised": {"across c": 1.358, "along c": 1.361}, "miller_ratio_pm_per_V": 0.042}, "ground_state": {"method": "r²SCAN", "program": "dft", "energy_above_hull_meV_per_atom": 0, "magnetic_order": "none"}, "notes_on_the_results": {"notes": ["A vibration at Γ is imaginary, at 38i cm⁻¹, so in r²SCAN the crystal would distort, unless zero-point motion or heat holds it. The values are for the structure as it stands."]}, "run_times": {"this_property": ["r²SCAN DFPT Raman tensors and χ⁽²⁾ with their ground state (39 atoms, 12 k-points, further k-points of its own for the field's response): 2.3 min on 16 vCPUs (AMD EPYC)."]}}